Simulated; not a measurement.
{"formula": "PbHF3", "space_group": "P2_1/m", "property": "orbital make-up of the electronic states", "method": {"name": "r²SCAN, with Löwdin's projections of the states", "program": "our DFT code", "known_error": "In our tests on 61 crystals, our DFT code and VASP agreed within 0.05 eV on a centre and 1 point on a share nine times in ten, but another choice of orbitals often changes a share by 10 to 60% of itself, and typically moves a centre by 0.1 eV, or by 0.3 for an early metal's d and 0.7 for a metal's p."}, "notes": ["Our DFT code projects the states on free atoms' orbitals, made orthogonal by Löwdin's method, and our own script averages over energy, so counts and shares are approximate.", "A shell's centre is the mean energy of the middle 80% of its filled states, over all its element's atoms, and its marks are the means around their 10% and 90% points. Its count includes its share of the bonds, so a formally empty shell has one too.", "What a shell has below the lowest energy that is counted, as in the 2s bands of N, O and F, is left out, so its count can be short.", "Energies are from the valence-band top, and states are counted down to −12 eV, or −17 for Pb 6s. A shell may have gaps between its marks, so its centre is a mean and needn't be a level. Weight in a distant band can pull a mark far out, and the centre too.", "The shares of the highest filled and the lowest empty state are means over any states that are degenerate with them. Those within 0.3 eV can differ, since a flatter band nearby can outweigh that state.", "The rest of the states lies in shells that aren't named, such as most elements' outer s, or in no orbital, as between the atoms.", "These states are calculated without spin–orbit coupling, which would split Pb 6p.", "The remaining notes are on the crystal's structure and ground state.", "Without spin–orbit coupling, the gap in r²SCAN of a halide of Tl or Pb is typically about 10% too narrow.", "With spin–orbit coupling a gap in r²SCAN is usually too narrow, so it needn't be nearer the real one than the gap without."], "structure": {"cell": {"a": 4.946, "b": 4.041, "c": 6.444, "beta": 103.66}, "sites": [["Pb", "2e", 0.18, 0.25, 0.2977], ["H", "2e", 0.3576, 0.25, 0.8572], ["F", "2e", 0.1127, 0.25, 0.8784], ["F", "2e", 0.563, 0.25, 0.8425], ["F", "2e", 0.7581, 0.25, 0.449]], "relaxed_in": "r²SCAN", "starting_structure": "a calculated one from the Open Quantum Materials Database"}, "values": {"filled_shells": {"Pb 6s": {"electrons_per_atom": 1.9, "centre_eV": -4.26, "lower_mark_eV": -6.7, "upper_mark_eV": -0.4}, "Pb 6p": {"electrons_per_atom": 0.7, "centre_eV": -3.31, "lower_mark_eV": -5.0, "upper_mark_eV": -2.1}, "H 1s": {"electrons_per_atom": 0.3, "centre_eV": -6.85, "lower_mark_eV": -7.4, "upper_mark_eV": -5.4}, "F 2p": {"electrons_per_atom": 5.6, "centre_eV": -2.82, "lower_mark_eV": -5.8, "upper_mark_eV": -1.5}}, "shares_within_0.3_eV_of_the_valence_band_top_percent": {"F 2p": 63, "Pb 6s": 35, "Pb 6p": 1, "the rest": 1}, "shares_within_0.3_eV_of_the_conduction_band_bottom_percent": {"Pb 6p": 80, "F 2p": 8, "Pb 6s": 1, "the rest": 10}, "shares_of_the_highest_filled_state_percent": {"F 2p": 62, "Pb 6s": 36, "Pb 6p": 1, "the rest": 1}, "shares_of_the_lowest_empty_state_percent": {"Pb 6p": 80, "F 2p": 9, "the rest": 11}}, "ground_state": {"method": "r²SCAN", "program": "our DFT code", "energy_above_hull_meV_per_atom": 0, "magnetic_order": "none"}, "run_times": {"this_property": ["Our DFT code, r²SCAN single point with density of states (10 atoms, 120 k-points, 1,512-point k-mesh for the density of states): 13 s on 16 vCPUs (Intel Xeon)."]}}